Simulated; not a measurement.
{"formula": "La(CO3)F", "space_group": "P-62m", "property": "point defect", "of": {"defect": "F vacancy", "site_is_one_of": [["F", "1a", 0, 0, 0], ["F", "2c", "1/3", "2/3", 0]]}, "method": {"name": "HSE06 supercell at one k-point, with the atoms held where r²SCAN left them after a search in PBEsol, and corrected for its size", "program": "VASP 6.6.1, with our DFT code for the band gap and the permittivities, and pydefect 0.10.1 for the correction", "known_error": "Seven anion vacancies' levels were 0.5 eV from measured ones on average."}, "notes": ["Charges from +1 to −1 were calculated, in a supercell of 108 atoms whose images lie 9.8 Å apart. There, at one mean-value k-point, away from Γ, VASP relaxed seven defect structures with PBEsol, and then, with r²SCAN, the best at each charge that the defect held. A relaxation stops, often at its first step in the second functional, once it is predicted to gain under 4 meV more in the first or 8 meV in the second, and that gain is counted. One that runs out of steps may have up to 50 meV left. The size correction (after Kumagai and Oba) uses a static permittivity of 12.6 to 13.6 by axis.", "The remaining notes are on the crystal's structure and ground state.", "The gap in r²SCAN is typically 20 to 30% too narrow, by our tests."], "caution": "Some of these results are doubtful; see the notes after them.", "structure": {"cell": {"a": 7.254, "c": 4.922}, "sites": [["La", "3f", 0.3271, 0, 0], ["C", "3g", 0.6015, 0, 0.5], ["O", "3g", 0.4231, 0, 0.5], ["O", "6i", 0.6853, 0, 0.2715], ["F", "1a", 0, 0, 0], ["F", "2c", "1/3", "2/3", 0]], "relaxed_in": "r²SCAN", "starting_structure": "a calculated one from the Materials Project"}, "values": {"host_band_gap_eV": 6.84, "stable_charges": [1, 0, -1], "transition_levels": [{"charges": "+1/0", "above_valence_band_eV": 4.95, "below_conduction_band_eV": 1.89}, {"charges": "0/-1", "above_valence_band_eV": 5.86, "below_conduction_band_eV": 0.98}]}, "ground_state": {"method": "r²SCAN", "program": "our DFT code", "energy_above_hull_meV_per_atom": 0, "magnetic_order": "none"}, "notes_on_the_results": {"notes": ["The perfect crystal gains by a distortion that a defect or a carrier set off in another calculation, so it is probably unstable at 0 K, and these numbers are for the undistorted form.", "From another starting structure this defect rearranged the whole cell, so a lower form exists, its energies are upper limits, and its levels may be wrong.", "VASP then ran HSE06 on three of the defect's structures and on the perfect cell, with the atoms held. Those are the states that were stable in r²SCAN or might become so, and the hybrid hasn't tested any other charge. The valence-band top is the perfect cell's highest level, moved by r²SCAN's step from its k-point to the true top, and the gap of 6.8 eV is HSE06's by our DFT code.", "As the Fermi level rises through the gap, the defect's charge goes from +1 to 0, then −1. (+1/0) lies 4.95 eV above the valence-band top and 1.89 eV below the conduction-band bottom. (0/−1) lies 5.86 eV above the valence-band top and 0.98 eV below the conduction-band bottom.", "Counting from the valence-band top, the study from r²SCAN's energies, in the same gap, has (+1/0) at 4.78 eV; (0/−1) at 5.81 eV.", "At a charge of +1, its 3 nearest La (at first 2.37 Å away) move about 0.1 Å outwards, and its 6 nearest O (at first 2.65 Å away) move about 0.2 Å inwards. At a charge of 0, with one unpaired electron and 91% of the atoms' spin on three La, its 3 nearest La (at first 2.37 Å away) move about 0.05 Å inwards, and its 6 nearest O (at first 2.65 Å away) move about 0.05 Å inwards. At a charge of −1, its 3 nearest La (at first 2.37 Å away) move about 0.15 Å inwards, and its 6 nearest O (at first 2.65 Å away) move by under 0.05 Å on average.", "It didn't settle on every site, so a lower one may have been missed. Much of the conduction-band bottom lies on La, whose 4f levels r²SCAN misplaces, so the defect's levels are less sure than usual.", "HSE06 often makes so wide a gap too narrow, by a few tenths of an eV or, in the widest, by over 2 eV, so levels may lie further from one edge or both than is given, and one just inside the true gap may be missed."]}, "run_times": {"this_property": ["Our DFT code, r²SCAN single point (18 atoms, 80 k-points): 11 s on 4 vCPUs (AMD EPYC).", "Our DFT code, HSE06 single point with band energies (18 atoms, 36 k-points, bands at 2 k-points): 55 s on 16 vCPUs (AMD EPYC).", "Our DFT code, r²SCAN single point with band energies (18 atoms, 96 k-points, bands at 4 k-points): 11 s on 4 vCPUs (AMD EPYC).", "Our DFT code, r²SCAN DFPT Γ-point phonons, permittivity and Born charges with their ground state (18 atoms, 80 k-points, further k-points of its own for the field's response): 50 s on 16 vCPUs (AMD EPYC).", "pydefect, finite-size charge corrections, 7 runs: 2 to 4 s each on 4 vCPUs, summing to 17 s.", "Its runs, timed or not, include those on the perfect crystal, and the semilocal search for the defect's structures."]}}